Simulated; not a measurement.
{"material": "amorphous Si₂₆Ge₅Se₅₆S₁₃", "nominal_atomic_percent": {"Ge": 5.0, "S": 13.0, "Se": 56.0, "Si": 26.0}, "how_its_cells_were_made": "A learned potential (a NEP) cooled 6 melts of about 100 atoms (starting temperature 1200 K) at 0.7 K/ps, under 0.3 GPa, and another, PET-MAD, annealed them. VASP, in r²SCAN+rVV10 without spin, then relaxed each glass's atoms and volume at 0 K. The melts were cooled under a load, which was chosen to bring six trial glasses near their measured densities. So fast a quench leaves more disorder than a real glass has, and the composition may really crystallise or unmix.", "cell": "Number 6 of 6. One cell's values scatter about the glass's.", "atoms_in_the_cell": {"Ge": 5, "S": 13, "Se": 56, "Si": 26}, "structure": {"method": "A learned potential's quench, last relaxed in r²SCAN+rVV10 by our DFT code.", "cubic_cell_side_angstrom": 14.556, "positions_angstrom": {"Ge": [[13.41, 9.71, 3.3], [4.63, 11.75, 5.3], [7.57, 10.82, 14.29], [1.48, 8.1, 1.83], [10.89, 5.13, 13.01]], "S": [[11.13, 6.37, 2.27], [11.64, 5.25, 5.59], [6.45, 2.63, 3.38], [6.42, 11.67, 1.45], [3.27, 11.71, 0.25], [11.76, 9.94, 1.85], [4.28, 1.39, 6.08], [10.6, 2.86, 3.12], [7.78, 5.89, 12.42], [4.05, 4.61, 12.48], [5.47, 5.57, 1.69], [0.86, 10.15, 2.44], [14.19, 7.38, 0.76]], "Se": [[2.73, 10.15, 11.64], [2.51, 12.53, 11.38], [4.79, 4.91, 5.22], [12.91, 4.23, 14.06], [6.09, 4.16, 9.72], [2.81, 0.64, 14.01], [14.26, 5.94, 8.38], [12.0, 11.81, 10.18], [0.83, 3.56, 11.2], [2.46, 9.42, 9.43], [11.83, 13.72, 1.64], [6.91, 11.39, 5.84], [8.87, 6.16, 8.77], [7.85, 2.02, 12.35], [9.81, 2.46, 6.67], [13.43, 11.69, 13.38], [12.52, 2.11, 9.09], [8.25, 0.46, 1.06], [13.07, 1.84, 5.36], [1.22, 13.87, 4.83], [5.1, 0.3, 0.02], [3.06, 5.49, 8.87], [5.94, 10.82, 9.43], [1.19, 6.91, 11.94], [9.14, 9.54, 7.56], [8.88, 4.16, 0.47], [11.39, 1.56, 13.53], [12.23, 5.86, 9.52], [3.66, 9.69, 4.6], [8.6, 9.3, 11.13], [5.52, 8.01, 7.43], [10.68, 14.35, 12.06], [12.84, 11.6, 4.64], [0.14, 13.24, 0.06], [13.44, 7.86, 4.77], [0.09, 11.72, 7.68], [5.16, 7.66, 11.23], [9.21, 12.16, 3.24], [14.13, 4.5, 3.1], [6.26, 11.85, 12.6], [2.93, 2.09, 3.07], [9.25, 3.01, 10.7], [1.82, 4.43, 0.39], [5.59, 8.55, 3.75], [1.46, 0.69, 8.33], [8.29, 5.75, 3.97], [10.94, 7.51, 13.49], [3.67, 12.56, 7.36], [3.45, 8.2, 0.51], [2.36, 6.69, 3.52], [11.24, 13.62, 7.12], [9.77, 11.61, 14.16], [14.32, 0.21, 11.59], [11.86, 8.2, 9.74], [4.69, 13.4, 3.58], [7.43, 8.47, 14.5]], "Si": [[11.44, 11.81, 2.88], [6.84, 9.88, 7.57], [12.56, 5.98, 3.8], [6.3, 4.75, 3.5], [1.56, 13.36, 7.01], [4.6, 2.76, 4.48], [11.71, 1.3, 7.12], [12.96, 13.03, 8.51], [9.24, 1.97, 14.19], [5.2, 12.54, 14.48], [8.81, 7.76, 12.8], [13.99, 0.4, 9.35], [4.53, 5.57, 10.61], [11.29, 3.21, 5.1], [1.94, 4.89, 12.72], [9.78, 4.71, 2.54], [14.3, 5.26, 0.93], [1.13, 5.53, 10.1], [9.66, 13.21, 1.25], [4.7, 8.91, 9.37], [12.66, 13.22, 11.88], [8.05, 4.97, 10.52], [4.29, 7.21, 2.4], [3.24, 0.34, 4.5], [9.6, 8.23, 9.39], [2.18, 13.05, 13.58]]}}, "density": {"method": "The volume that VASP's r²SCAN+rVV10 gave after the learned potential's quench.", "known_error": "It was about 4% under the measured density in 32 chalcogenide glasses and films.", "g_per_cm3": 3.19}, "thermal_conductivity": {"method": "Calculated by the harmonic theory of Allen and Feldman, in r²SCAN+rVV10 without spin, by our plane-wave PAW DFT code. That relaxed the cell's atoms again at its volume, to 0.003 eV/Å, and found its force constants by perturbation theory, at 300 eV and Γ. They were interpolated to 4×4×4 wavevectors, with the long-ranged forces of the Born charges. A mode's diffusivity sums its couplings to the others by the heat flux, and we gave that sum's delta function a Gaussian's standard deviation of 0.52 meV, which is four spacings of the lower half of the modes. The modes have Bose–Einstein statistics, and the structure is frozen at every temperature. Anharmonicity, the long free paths of sound waves, any electrons' heat and a film's interfaces are left out.", "known_error": "It usually reads low, and it failed its check on changes. For about 35 chalcogenide glasses and films at room temperature, it gave a median of about 0.75 of the measured value, and 0.6 to 1.15 for eight in ten. Most bulk selenides read about 0.7, as did Ge₂Sb₂Te₅, the best-measured film, while one laboratory's films and two Te-rich glasses mostly read high. It followed the changes among bulk Ge–Ga–Se glasses, but among like tellurides it did worse than assuming none. Other temperatures are unchecked, and many such glasses soften or crystallise below 600 K.", "at_300_k_w_per_m_k": 0.154, "along_x_y_and_z_at_300_k_w_per_m_k": [0.196, 0.151, 0.116], "by_temperature_w_per_m_k": {"100 K": 0.13, "150 K": 0.142, "200 K": 0.148, "250 K": 0.152, "300 K": 0.154, "400 K": 0.157, "500 K": 0.159, "600 K": 0.159}}, "dielectric_response": {"method": "Perturbation theory in r²SCAN+rVV10 by our DFT code, on one shifted k-point, with the ions' part from the harmonic modes at Γ. One soft mode can dominate that part in a cell.", "known_error": "These weren't checked against measurements, and defect levels in a quenched cell's gap can inflate them. In 99 chalcogenide cells the electronic constant was a median 6% above that of a method in VASP, and the static one 9%.", "electronic_dielectric_constant": 4.65, "static_dielectric_constant": 6.1, "mean_born_charges_e": {"Ge": 2.37, "S": -1.38, "Se": -0.94, "Si": 2.27}}, "run_times": ["r²SCAN+rVV10 relaxation, perturbation theory with a field and Allen–Feldman sums in our DFT code (100 atoms): 673 s on 16 vCPUs (AMD EPYC)."]}